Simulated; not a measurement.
{"formula": "TlBiS2", "space_group": "R-3m", "property": "an insulator's gap by GW with its levels iterated, and r²SCAN's screening held", "method": {"name": "evGW₀, starting from the crystal as relaxed in r²SCAN+rVV10", "program": "VASP 6.6.1; our DFT code", "as_run": ["evGW₀, by VASP on top of our DFT code's G₀W₀, on the structure that r²SCAN+rVV10 relaxed in our DFT code, without spin–orbit coupling or phonons. The levels in G are iterated, while the orbitals and the screening stay r²SCAN's."], "by_quantity": ["band gap, least direct gap: evGW₀"], "in_general": "The quasiparticle levels are put back into the Green's function until they reproduce themselves, while the orbitals and the screening stay r²SCAN's. That suits s and p semiconductors, and fails where r²SCAN's bands are poor. Spin–orbit coupling and phonons are left out. On nine simple solids it missed measured gaps, with phonons' effect removed, by 0.1 eV on average and 0.4 at worst. Our DFT code calculates the first step and VASP the further cycles. Our own scripts extrapolate the first step in plane waves and k-points, add the cycles' change, and interpolate onto denser bands."}, "notes": ["evGW₀, by VASP on top of our DFT code's G₀W₀, on the structure that r²SCAN+rVV10 relaxed in our DFT code, without spin–orbit coupling or phonons. The levels in G are iterated, while the orbitals and the screening stay r²SCAN's."], "structure": {"cell": {"a": 4.095, "c": 22.098}, "sites": [["Tl", "3a", 0, 0, 0], ["Bi", "3b", 0, 0, 0.5], ["S", "6c", 0, 0, 0.2376]], "relaxed_in": "r²SCAN+rVV10", "starting_structure": "a measured one from the Crystallography Open Database"}, "values": {"band_gap_by_evGW₀_in_eV": 0.97, "least_direct_gap_by_evGW₀_in_eV": 0.97}, "notes_on_the_results": {"notes": ["Band gap by evGW₀: 0.97 eV, direct, at Γ.", "Between the two edge states r²SCAN gives a gap of 0.64 eV, one step of GW from it gives 0.93 and evGW₀ gives 0.97.", "One step keeps only the share Z of the correction, 0.76 at the top and 0.79 at the bottom, and iterating the levels restores part of the rest.", "Convergence: the first step is our DFT code's, extrapolated in its k-mesh and basis, with a remainder that is fitted to higher cutoffs in small cells. What the cycles add to it is VASP's, on 32 k-points with the screening cut off at 100 eV. The numerical error is about ±0.08 eV, its largest part from the first step's extrapolations.", "Spin–orbit coupling narrows r²SCAN's gap by 0.54 eV, which isn't included."], "on_the_method": {"caveats": ["The numerical error is about ±0.08 eV, its largest part from the first step's extrapolations."], "uncertainty_of_the_calculation": {"band gap": "0.08 eV"}}}, "run_times": {"this_calculation": ["Our DFT code, G₀W₀@r²SCAN quasiparticle energies with their ground state, 5 runs (4 atoms): from 3 s (4 k-points, 263 bands, 100 eV screening cutoff) to 21 s (4 k-points, 1,971 bands, 400 eV screening cutoff) on 4 vCPUs (AMD EPYC), summing to 45 s.", "Our DFT code, G₀W₀@r²SCAN quasiparticle energies with their ground state (4 atoms, 196 k-points, 263 bands, 100 eV screening cutoff): 20 s on 16 vCPUs (Intel Xeon).", "Our DFT code, r²SCAN+rVV10 single point with band energies, 2 runs (4 atoms, 256 k-points): 4 s (bands at 38 k-points) and 5 s (bands at 4 k-points) on 4 vCPUs (AMD EPYC).", "Our DFT code, r²SCAN single point, 2 runs (4 atoms): 3 s (100 k-points) and 3 s (392 k-points) on 4 vCPUs (AMD EPYC).", "Our DFT code, r²SCAN single point with band energies, 3 runs (4 atoms): from 3 s (256 k-points, bands at 14 k-points) to 5 s (256 k-points, bands at 150 k-points) on 4 vCPUs (AMD EPYC), summing to 11 s.", "Our DFT code, r²SCAN+SOC single point with band energies (4 atoms, 196 k-points, with a search for the band edges over many further k-points): 6 s on 16 vCPUs (Intel Xeon).", "Our DFT code, r²SCAN+SOC single point with band energies (4 atoms, 196 k-points, bands at 7 k-points): 5 s on 4 vCPUs (AMD EPYC)."]}}